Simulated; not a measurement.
{"formula": "Sn3Se2S2", "space_group": "C2/m", "property": "spin–orbit splittings at the band edges", "method": {"name": "r²SCAN with spin–orbit coupling", "program": "dft", "known_error": "In our tests on 11 semiconductors with no atom heavier than tellurium, r²SCAN's split-off energies were typically 5% under the measured ones (in Carrier and Wei, arXiv:cond-mat/0403409), while its gaps are usually too narrow, and its spin splittings have had only one test against measurement (Sakano et al., arXiv:1205.3005)."}, "notes": ["The bands, and so the gap, were made self-consistent with spin–orbit coupling, with no atom moved.", "The crystal has an inversion, which with time reversal keeps every level twofold, so no band's spins are split.", "Coordinates of k are in the reciprocal axes of the conventional cell."], "caution": "The crystal's structure or ground state is in some doubt; see the notes after the results.", "values": {"r²SCAN_gap_without_the_coupling_eV": 0.62, "r²SCAN_gap_with_the_coupling_eV": 0.61, "valence_top_at": "near k = (0.99, 0.07, −0.5)", "conduction_bottom_at": "Γ", "valence_spin_splitting_meV": 0, "valence_spin_splitting_coefficient_α_eV_Å": 0, "conduction_spin_splitting_meV": 0, "conduction_spin_splitting_coefficient_α_eV_Å": 0}, "structure": {"cell": {"a": 12.36, "b": 3.861, "c": 9.126, "beta": 116.39}, "sites": [["Sn", "2a", 0, 0, 0], ["Sn", "4i", 0.206, 0, 0.7266], ["Se", "4i", 0.1508, 0, 0.3156], ["S", "4i", 0.3713, 0, 0.0372]], "relaxed_in": "r²SCAN+rVV10", "starting_structure": "a calculated one from the Alexandria database"}, "ground_state": {"method": "r²SCAN+rVV10", "program": "dft", "energy_above_hull_meV_per_atom": 44, "magnetic_order": "none"}, "notes_on_the_results": {"notes": ["Without the coupling, neither edge is a threefold level that lies clear of the other bands, so no split-off energy is given.", "The remaining notes are on the crystal's structure and ground state.", "The crystal's relaxation began in space group P-1 with 7 atoms in the primitive cell, and ended within 0.03 Å of the higher symmetry of space group C2/m.", "At its size, the gap in r²SCAN+rVV10 is typically 20 to 40% too narrow, by our tests, and can be under half the real one."]}, "run_times": {"this_property": ["r²SCAN single point (7 atoms, 60 k-points): 9 s on 4 vCPUs (AMD EPYC).", "r²SCAN single point (7 atoms, 240 k-points): 9 s on 16 vCPUs (AMD EPYC).", "r²SCAN single point with band energies (7 atoms, 120 k-points, bands at 365 k-points): 13 s on 16 vCPUs (AMD EPYC).", "r²SCAN single point with band energies (7 atoms, 120 k-points, bands at 45 k-points): 15 s on 4 vCPUs (AMD EPYC).", "r²SCAN+SOC single point with band energies (7 atoms, 100 k-points, with a search for the band edges over many further k-points): 16 s on 16 vCPUs (AMD EPYC).", "Together these used 12 vCPU-minutes."]}}